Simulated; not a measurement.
{"step": "CH2OH* → HCHO* + H*", "face": "CoSi₂(110)", "about": "Part of a network of reactions for the thermal atomic layer deposition of CoSi2 on itself. The slab was cut from the crystal at rev-vdW-DF2's lattice (a = 5.349 Å), and is 7.6 Å thick, with its lowest 60% of atoms held and Co and Si outermost. In rev-vdW-DF2 its surface energy is 16% above that of the lowest face that was tried, (111), at chemical potentials midway between those of the film's equilibria with its two neighbouring solids. In rev-vdW-DF2's tests of this slab with Cl, CO and an adatom, a finer k-mesh than the energies' moved an energy of adsorption by up to 0.03 eV (1.8%), a wider cell (where the site was the same) by 0.02 eV (1.3%), and more held layers by 0.03 eV (1.8%), where the percentages are of those energies' mean size.", "method": "Plane-wave PAW DFT in our DFT code. rev-vdW-DF2 made the structures and vibrations, from starts that learned potentials proposed, and r²SCAN+rVV10, optB88-vdW and RPBE are single points on those structures. optB88-vdW is close kin to rev-vdW-DF2, so their agreement shows little, and RPBE has no dispersion, so it binds large fragments too weakly. A star marks what is adsorbed. Each fragment is alone in its cell on a clean face, where a film that grows is crowded and rough. Energies are electronic, with no zero-point energy unless they say so. The slab is Co30Si60, with its lowest 54 atoms held, in a cell of 1.21 nm² by 22.5 Å, with a dipole correction. Its k-mesh is 2×2 shifted for structures and 3×3 shifted for energies, which are extrapolated from a Gaussian smearing of 0.2 eV. Each energy had a search for lower electronic states. rev-vdW-DF2's also tested for a magnet, and the other methods have spin only where it found one. Wavenumbers are with the slab held still, so by the reduced mass the stretch of a bond to one of its atoms is too low, by up to about half where that atom is much the lighter. Reactants and products are each at their lowest found, and apart, from runs that aren't among those timed here. Atoms count as bonded within 1.22 times the sum of their covalent radii plus 0.1 Å, and hollows of different stacking aren't told apart.", "search": "The learned potential PET-MAD began 18 scans and 40 guesses with the bonds half made, and refined the lowest, which it also tried at 24 other places. Another learned potential climbed from 32 copies of the lowest tops. DFT tried 1 of the lowest paths, and a lower one may exist. Moves between sites and conformers are taken to be faster than the step. One calculator jumped between all these structures, which is the likely cause of any warning on its trajectory's energy.", "known_errors": ["Against 15 barriers of small molecules on Ru, Rh, Ir and NiAl, derived from measurements (three are those of functionals that match molecular beams, one of them RPBE), the mean absolute error was 0.41 eV (46% of the mean size) in rev-vdW-DF2, 0.50 (55%) in r²SCAN+rVV10, 0.35 (39%) in optB88-vdW and 0.16 (18%) in RPBE. On average rev-vdW-DF2 put the 7 from the gas 0.56 eV (77%) too low, the 5 splittings on the surface 0.29 eV (31%) too low and the 3 recombinations 0.28 eV (22%) too high. In rev-vdW-DF2, 29 differences between them of over 0.2 eV (0.87 on average) were 58% off, and 86% had the right sign. So rev-vdW-DF2 missed our pass mark (0.2 eV and 25%, with differences under 50% off and 85% right in sign). RPBE met it. Trends between faces are barely tested. No measured case had a halogen, a precursor or a large ligand, or was on Mo or a silicide.", "A random 162 steps were searched again on PET-MAD alone, about three times as hard and from another seed. In rev-vdW-DF2 its top was over 0.1 eV lower (about 14% of a typical barrier) in 24, and that much higher in 11. Only 10 of the lower ones were converged saddles that lead to the products, and those were at most 0.5 eV lower.", "As a test of the program alone, VASP made r²SCAN+rVV10 single points on the same structures for 1099 steps of smaller fragments without spin. Its barriers differed from our DFT code's by a mean 0.004 eV (0.6% of their mean size), and by at most 0.03."], "outcome": "The top is a saddle that was converged on DFT's forces, with a negative curvature along its mode. DFT relaxations from its two sides gave the structures before and after it. Those could stop at 0.05 eV/Å, so either may be a shelf and no true minimum.", "top_above_the_reactants_eV": {"rev-vdW-DF2": 0.38, "r²SCAN+rVV10": 0.41, "optB88-vdW": 0.39, "RPBE": 0.42, "range": "0.04 eV, 10% of their mean size (0.03 eV without RPBE)"}, "reaction_energy_eV": {"rev-vdW-DF2": -0.67, "r²SCAN+rVV10": -0.79, "optB88-vdW": -0.72, "RPBE": -0.67, "range": "0.12 eV, 17% of their mean size (0.12 eV without RPBE)", "signs": "agree"}, "rates": {"about": "By transition-state theory, at kT/h over the highest in free energy of the top and the two sides, with no tunnelling, diffusion or count of equivalent paths. Where two fragments meet, a constant is per site, and is to be multiplied by both coverages. The adsorbate's atoms vibrate harmonically on a rigid slab, with imaginary modes and those under 50 cm⁻¹ raised to that, which understates the entropy of what is loosely bound.", "°C": [200, 300, 400], "forward": {"rev-vdW-DF2_zero_point_change_to_the_top_eV": -0.19, "rev-vdW-DF2_prefactor_over_the_top_at_300_°C_per_s": "5.6e+12", "log10_rate_constant_per_s": {"rev-vdW-DF2": [10.7, 11.1, 11.4], "r²SCAN+rVV10": [10.3, 10.8, 11.1], "optB88-vdW": [10.5, 11.0, 11.3], "RPBE": [10.2, 10.7, 11.1], "range": [0.5, 0.4, 0.3], "range_without_RPBE": [0.4, 0.3, 0.3]}}, "backward": {"rev-vdW-DF2_zero_point_change_to_the_top_eV": -0.07, "rev-vdW-DF2_prefactor_over_the_top_at_300_°C_per_s": "5.5e+12", "log10_rate_constant_per_s": {"rev-vdW-DF2": [2.3, 4.1, 5.5], "r²SCAN+rVV10": [0.6, 2.8, 4.3], "optB88-vdW": [1.6, 3.6, 5.0], "RPBE": [1.8, 3.7, 5.1], "range": [1.7, 1.3, 1.2], "range_without_RPBE": [1.7, 1.3, 1.2]}}}, "in_rev-vdW-DF2": {"apart": {"CH2OH*": "C to 1 Si; O to 1 Si", "HCHO*": "C to 1 Si; O to 1 Si", "H*": "H to 1 Co and 1 Si"}, "along_the_path": {"before": {"eV_against_the_top_on_the_structures_mesh": -0.38, "parting_O4–H5_Å": 1.0, "bonded": "C to 1 Si; O to 1 Si"}, "top": {"eV_against_the_top_on_the_structures_mesh": 0.0, "parting_O4–H5_Å": 1.29, "bonded": "C to 1 Si; O to 1 Si"}, "after": {"eV_against_the_top_on_the_structures_mesh": -1.0, "parting_O4–H5_Å": 2.72, "bonded": "C to 1 Si; O to 1 Si; H to 1 Co and 1 Si"}}, "at_the_top": {"bonds_to_the_slab_Å": {"C1–Si(s)": [1.94], "O4–Si(s)": [1.8]}, "own_bonds_Å": {"C1–H2": 1.1, "C1–H3": 1.1, "C1–O4": 1.47}, "bader_charge_e": -1.07, "bader_charges_e": {"C1": -0.22, "H2": 0.05, "H3": 0.05, "O4": -1.19, "H5": 0.23}, "work_function_eV": {"clean": 5.09, "with_it": 4.85}, "largest_move_of_a_slab_atom_Å": 0.36, "wavenumbers_cm-1": "1320i 139 201 292 456 535 678 827 862 983 1173 1191 1383 2938 3010", "structure_Å": "C1 0.00 0.00 1.68; H2 0.15 0.90 2.28; H3 0.30 -0.88 2.27; O4 -1.44 -0.13 1.42; H5 -2.15 0.88 1.04; Si(s) 0.94 0.08 -0.02; Si(s) -1.88 -0.97 -0.11"}}, "run_times": ["a search for a fragment's poses with the learned potential PET-MAD (95 atoms): 493 s on 16 vCPUs (Intel Xeon).", "a search for a step's saddles with the learned potential PET-MAD (95 atoms): 1,411 s on 16 vCPUs (Intel Xeon).", "rev-vdW-DF2 search for a saddle and its ends in our DFT code, with the learned potential PET-MAD choosing the steps (95 atoms): 457 s on 16 vCPUs (AMD EPYC).", "rev-vdW-DF2 relaxation of a slab in our DFT code (90 atoms): 25 s on 16 vCPUs (AMD EPYC).", "rev-vdW-DF2 single point on a slab in our DFT code, with a search for lower electronic states, 3 runs (90 to 95 atoms): 28 to 539 s each on 16 vCPUs (AMD EPYC, Intel Xeon).", "r²SCAN+rVV10 single point on a slab in our DFT code, with a search for lower electronic states, 2 runs (90 to 95 atoms): 109 to 234 s each on 16 vCPUs (AMD EPYC, Intel Xeon).", "optB88-vdW single point on a slab in our DFT code, with a search for lower electronic states, 2 runs (90 to 95 atoms): 46 to 78 s each on 16 vCPUs (Intel Xeon).", "RPBE single point on a slab in our DFT code, with a search for lower electronic states, 2 runs (90 to 95 atoms): 50 to 60 s each on 16 vCPUs (Intel Xeon).", "searches for saddles and their ends with a learned potential, and not DFT (95 atoms): 14 s on one shared H100.", "rev-vdW-DF2 force constants of an adsorbate by finite differences in our DFT code (95 atoms): 420 s on 16 vCPUs (AMD EPYC)."]}